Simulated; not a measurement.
{"formula": "SrMg30MnO32", "space_group": "P4/mmm", "property": "electric field gradients and quadrupole couplings", "method": {"name": "r²SCAN+U (U = 1.7 eV on Mn)", "program": "dft", "known_error": "In our tests on 74 crystals, none a known magnet or with a U, 83 quadrupole couplings lay typically 10% from the measured ones, but small ones can be far off, and in four salts with nearly degenerate d orbitals Fe's Mössbauer splittings were mostly 1.6 to 3 times too large."}, "notes": ["The gradients are for atoms at rest. Vzz is the tensor's principal value of largest size. A coupling is the size of eQVzz/h, for the isotope's tabulated quadrupole moment Q (Stone, IAEA, INDC(NDS)-0833, 2021). A site's number counts its element's sites in the structure's order.", "The gradients are those of the magnetic state, whose order, uneven filling of the orbitals or slight distortion can give a site a gradient or an asymmetry that the structure's symmetry forbids. Where it makes a site's atoms differ, the largest is given. An NQR line leaves out the hyperfine field of that order, which would split it.", "The remaining notes are on the crystal's structure and ground state.", "In our tests on oxides of divalent Mn or Ni, the gap in r²SCAN with a U was mostly too narrow, by up to 1.8 eV.", "r²SCAN+U can choose the wrong magnetic order, or give one to a crystal that really has none."], "caution": "Some of these results are doubtful; see the notes after them.", "structure": {"cell": {"a": 8.512, "c": 8.513}, "sites": [["Sr", "1a", 0, 0, 0], ["Mg", "1b", 0, 0, 0.5], ["Mg", "1d", 0.5, 0.5, 0.5], ["Mg", "2e", 0, 0.5, 0.5], ["Mg", "2f", 0, 0.5, 0], ["Mg", "4j", 0.2541, 0.2541, 0], ["Mg", "4k", 0.2505, 0.2505, 0.5], ["Mg", "8s", 0.2551, 0, 0.2552], ["Mg", "8t", 0.2495, 0.5, 0.2516], ["Mn", "1c", 0.5, 0.5, 0], ["O", "2g", 0, 0, 0.2705], ["O", "2h", 0.5, 0.5, 0.2575], ["O", "4i", 0, 0.5, 0.2547], ["O", "4l", 0.2699, 0, 0], ["O", "4m", 0.2535, 0, 0.5], ["O", "4n", 0.2469, 0.5, 0], ["O", "4o", 0.2501, 0.5, 0.5], ["O", "8r", 0.25, 0.25, 0.2498]], "relaxed_in": "r²SCAN+U (U = 1.7 eV on Mn)", "starting_structure": "a calculated one from the Materials Project"}, "values": {"sites": {"Sr": {"Vzz_1e21_V_per_m2": 0.39, "asymmetry": 0.0, "isotope": "87Sr", "quadrupole_coupling_size_MHz": 2.86, "highest_NQR_line_MHz": 0.477}, "Mg1": {"Vzz_1e21_V_per_m2": -3.18, "asymmetry": 0.0, "isotope": "25Mg", "quadrupole_coupling_size_MHz": 15.3, "highest_NQR_line_MHz": 4.59}, "Mg2": {"Vzz_1e21_V_per_m2": -0.73, "asymmetry": 0.0, "isotope": "25Mg", "quadrupole_coupling_size_MHz": 3.52, "highest_NQR_line_MHz": 1.05}, "Mg3": {"Vzz_1e21_V_per_m2": 0.46, "asymmetry": 0.43, "isotope": "25Mg", "quadrupole_coupling_size_MHz": 2.23, "highest_NQR_line_MHz": 0.647}, "Mg4": {"Vzz_1e21_V_per_m2": -2.86, "asymmetry": 0.35, "isotope": "25Mg", "quadrupole_coupling_size_MHz": 13.8, "highest_NQR_line_MHz": 4.04}, "Mg5": {"Vzz_1e21_V_per_m2": 0.41, "asymmetry": 0.87, "isotope": "25Mg", "quadrupole_coupling_size_MHz": 1.98, "highest_NQR_line_MHz": 0.535}, "Mg6": {"Vzz_1e21_V_per_m2": -0.088, "asymmetry": 0.81, "isotope": "25Mg", "quadrupole_coupling_size_MHz": 0.422, "highest_NQR_line_MHz": 0.115}, "Mg7": {"Vzz_1e21_V_per_m2": -0.31, "asymmetry": 0.66, "isotope": "25Mg", "quadrupole_coupling_size_MHz": 1.47, "highest_NQR_line_MHz": 0.412}, "Mg8": {"Vzz_1e21_V_per_m2": -0.06, "asymmetry": 0.52, "isotope": "25Mg", "quadrupole_coupling_size_MHz": 0.291, "highest_NQR_line_MHz": 0.083}, "Mn": {"Vzz_1e21_V_per_m2": 1.35, "asymmetry": 0.0, "Vzz_axis": "along c (towards a neighbouring O)", "isotope": "55Mn", "quadrupole_coupling_size_MHz": 10.8, "highest_NQR_line_MHz": 3.24}, "O1": {"Vzz_1e21_V_per_m2": -4.02, "asymmetry": 0.0, "isotope": "17O", "quadrupole_coupling_size_MHz": 2.49, "highest_NQR_line_MHz": 0.747}, "O2": {"Vzz_1e21_V_per_m2": 0.169, "asymmetry": 0.0, "isotope": "17O", "quadrupole_coupling_size_MHz": 0.104, "highest_NQR_line_MHz": 0.031}, "O3": {"Vzz_1e21_V_per_m2": 0.61, "asymmetry": 0.61, "isotope": "17O", "quadrupole_coupling_size_MHz": 0.379, "highest_NQR_line_MHz": 0.107}, "O4": {"Vzz_1e21_V_per_m2": -4.11, "asymmetry": 0.05, "isotope": "17O", "quadrupole_coupling_size_MHz": 2.54, "highest_NQR_line_MHz": 0.763}, "O5": {"Vzz_1e21_V_per_m2": 0.69, "asymmetry": 0.3, "isotope": "17O", "quadrupole_coupling_size_MHz": 0.43, "highest_NQR_line_MHz": 0.127}, "O6": {"Vzz_1e21_V_per_m2": -0.52, "asymmetry": 0.63, "isotope": "17O", "quadrupole_coupling_size_MHz": 0.324, "highest_NQR_line_MHz": 0.091}, "O7": {"Vzz_1e21_V_per_m2": -0.3, "asymmetry": 0.74, "isotope": "17O", "quadrupole_coupling_size_MHz": 0.186, "highest_NQR_line_MHz": 0.051}, "O8": {"Vzz_1e21_V_per_m2": 0.135, "asymmetry": 0.54, "isotope": "17O", "quadrupole_coupling_size_MHz": 0.084, "highest_NQR_line_MHz": 0.024}}}, "ground_state": {"method": "r²SCAN+U", "program": "dft", "energy_above_hull_meV_per_atom": 47, "magnetic_order": "ferromagnetic", "kind_of_order_is_decided_in_this_method": false}, "notes_on_the_results": {"notes": ["By Löwdin's projections, Mn's d orbitals hold 5.31 electrons, and dxy + dx²−y² − (dxz + dyz)/2 − dz² is +0.01, with z along the axis of Vzz. These counts move charge from anions to cations, so they compare only between sites with like neighbours, and to about 0.03 electron. A positive imbalance makes Vzz more positive, but uneven p orbitals, which aren't counted, often outweigh it.", "Where the asymmetry is near 1, Vzz's sign and axis say little.", "The remaining notes are on the crystal's structure and ground state.", "The magnetic order is undecided, since the lowest states are too close to rank with confidence. The spins lie 8.5 Å or more apart and hardly couple, so they would be paramagnetic at all but the lowest temperatures.", "The gap depends on the order: in r²SCAN+U and on the same k-points, another state, with opposed spins and no net moment, has a gap that is 0.06 eV wider."]}, "run_times": {"this_property": ["r²SCAN+U single point with electric field gradients (64 atoms, 54 k-points, spin-polarised): 94 s on 16 vCPUs (Intel Xeon).", "r²SCAN+U single point (64 atoms, 54 k-points, spin-polarised): 2.2 min on 16 vCPUs (Intel Xeon).", "Together these used 60 vCPU-minutes."]}}